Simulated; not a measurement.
{"formula": "Fr2Cd2Te2S", "space_group": "C2/m", "property": "electric field gradients and quadrupole couplings", "method": {"name": "r²SCAN+rVV10", "program": "dft", "known_error": "In our tests on 74 crystals, 83 quadrupole couplings of various elements lay typically 10% from the measured ones, and within 25% four times in five, though small ones can be far off."}, "notes": ["The gradients are for atoms at rest. Vzz is the tensor's principal value of largest size. A coupling is the size of eQVzz/h, for the isotope's tabulated quadrupole moment Q (Stone, IAEA, INDC(NDS)-0833, 2021).", "Spin–orbit coupling is left out, which can move the gradients at and beside Te. In our tests it moved some heavy elements' by next to nothing, and Bi's in Bi₂Se₃ by over half.", "We haven't compared a gradient at Fr with measurement, so the known error doesn't cover it.", "The remaining notes are on the crystal's structure and ground state.", "Nearly all the compounds of Fr from which the hull is built are copies of like elements' compounds, so a missing competing phase is likelier than usual.", "The gap in r²SCAN+rVV10 is typically 20 to 30% too narrow, by our tests.", "With spin–orbit coupling a gap in r²SCAN+rVV10 is usually too narrow, so it needn't be nearer the real one than the gap without."], "caution": "Some of these results are doubtful; see the notes after them.", "values": {"sites": {"Fr": {"Vzz_1e21_V_per_m2": 13.2, "asymmetry": 0.54}, "Cd": {"Vzz_1e21_V_per_m2": -4.49, "asymmetry": 0.78}, "Te": {"Vzz_1e21_V_per_m2": -12.9, "asymmetry": 0.88}, "S": {"Vzz_1e21_V_per_m2": 13.6, "asymmetry": 0.1, "Vzz_axis": "towards a neighbouring Cd", "isotope": "33S", "quadrupole_coupling_size_MHz": 22.8, "highest_NQR_line_MHz": 11.4}}}, "structure": {"cell": {"a": 14.722, "b": 4.659, "c": 9.098, "beta": 121.58}, "sites": [["Fr", "4i", 0.4425, 0, 0.6791], ["Cd", "4i", 0.1871, 0, 0.0693], ["Te", "4i", 0.1914, 0, 0.7495], ["S", "2a", 0, 0, 0]], "relaxed_in": "r²SCAN+rVV10", "starting_structure": "a guess, made by putting other elements into another crystal's structure, with its cell estimated from like compounds, by learned potentials and a fit to DFT's volumes"}, "ground_state": {"method": "r²SCAN+rVV10", "program": "dft", "energy_above_hull_meV_per_atom": 11, "magnetic_order": "none"}, "notes_on_the_results": {"notes": ["By Löwdin's projections, S's p orbital along the axis of Vzz holds 1.61 electrons, and the two across it 1.87 each on average. These counts move charge from anions to cations, so they compare only between sites with like neighbours, and to about 0.03 electron. In our tests such counts followed large changes of a gradient, but not always those of about 10%.", "Where the asymmetry is near 1, Vzz's sign and axis say little."]}, "run_times": {"this_property": ["r²SCAN+rVV10 single point with electric field gradients (7 atoms, 144 k-points): 67 s on 4 vCPUs (Intel Xeon).", "r²SCAN+rVV10 single point (7 atoms, 144 k-points): 61 s on 4 vCPUs (Intel Xeon).", "Together these used 8.5 vCPU-minutes."]}}